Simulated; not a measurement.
{"formula": "Ag2Zn5", "space_group": "R-3m", "property": "optical response and colour of a metal", "method": {"name": "r²SCAN", "program": "dft", "known_error": "In our tests on 21 metals, its reflectance near 633 nm missed the measured one by 4 percentage points in the median, but by 19 to 28 in copper, TiN and AuAl₂, and in an earlier test by 38 in VN."}, "notes": ["The spectrum is that of independent particles, without local fields or spin–orbit coupling. The free electrons' damping isn't calculated, but taken as 0.1 eV. The transitions between bands are smeared by 0.1 eV, and their lifetimes, which would smooth peaks and dips, are left out.", "A reflectance is a flat surface's at normal incidence, and the colour is that of its mirror reflection in daylight. They and ε are means over polarisations. The film is free-standing and has that mean ε, and the sunlight is AM1.5G. The sphere is far smaller than the wavelength, and a value for a range is a mean over photon energy. The dip is the lowest clear local minimum from 390 to 750 nm, and its place is only rough.", "r²SCAN puts the filled d bands of Ag too high, so any transitions from them begin too low, in a true metal by some tenths of an eV.", "The lowest plasmon is taken as the first energy at which ε₁ rises through zero with an ε₂ under 2, or under 5 if that zero is sharp. The strongest peak of energy loss can lie far higher. Over 8 eV ε₁ often grazes zero, so the plasmon can be many eV wide, and another zero could have counted. Its energy hasn't been tested against measurement."], "structure": {"cell": {"a": 4.381, "c": 18.997}, "sites": [["Ag", "6c", 0, 0, 0.1368], ["Zn", "3a", 0, 0, 0], ["Zn", "6c", 0, 0, 0.2828], ["Zn", "6c", 0, 0, 0.4259]], "relaxed_in": "r²SCAN", "starting_structure": "a calculated one from the Alexandria database"}, "values": {"unscreened_plasma_energy_of_free_electrons_eV": 8.48, "least_unscreened_plasma_energy_over_polarisations_eV": 8.22, "polarisation_of_plasmon_and_onset": "none, as they are those of the mean ε", "lowest_plasmon_eV": 10.75, "interband_onset_eV": null, "reflectance_percent": {"450 nm": 75, "550 nm": 71, "633 nm": 74, "650 nm": 75}, "permittivity_at_633_nm": {"ε1": -20, "ε2": 23}, "dip_in_reflectance": {"wavelength_nm": 540, "reflectance_percent": 71}, "interband_ε2": {"0.5 eV": 15, "0.75 eV": 20, "1 eV": 28, "1.25 eV": 38, "1.5 eV": 36, "2 eV": 22, "3 eV": 12, "5 eV": 2.3}, "plasmonic_quality_−ε1/ε2_at_633_nm": 0.86, "colour_CIELAB": {"L*": 88, "a*": 3, "b*": -2, "C*": 3}, "sunlight_absorbed_by_an_opaque_piece_percent": 22, "daylight_through_a_10_nm_film_percent": 16, "width_of_hyperbolic_range_eV": 0.0, "absorption_of_a_small_sphere_in_water_um2_per_um3": {"400 to 700 nm": 9.0, "700 to 1350 nm": 2.7}, "mean_interband_ε2_from_800_to_2500_nm": 28}, "ground_state": {"method": "r²SCAN", "program": "dft", "energy_above_hull_meV_per_atom": 70, "magnetic_order": "none"}, "notes_on_the_results": {"notes": ["The free electrons' plasma energy is 8.48 eV (8.6 across c and 8.2 along c). With the transitions between bands, the lowest plasmon lies at 10.75 eV, where the mean ε₁ rises through zero and ε₂, with the free electrons' part, is 1.4.", "Up to 8 eV, the mean ε₂ of the transitions between bands has a local peak of 40 at 1.4 eV. It is already over 1 at 0.3 eV, the lowest energy that is looked at, so no onset is given. A clear window, in which it stays under 1 just above the plasmon, is looked for only where the plasmon lies under 5 eV.", "At 633 nm, depending on the polarisation, it reflects 76% across c and 70% along c, a contrast of 6 points.", "The absorption of a small sphere of it in water has no strong, clear peak between 0.5 and 5 eV, but rises to 203 μm² per μm³ by 5 eV. The sphere's plasmon needs ε₁ near −3.5 and a small ε₂.", "The remaining notes are on the crystal's structure and ground state.", "Another structure of this formula, one from Alexandria in space group C2/m, lies 35 meV per atom below the crystal."]}, "run_times": {"this_property": ["r²SCAN single point with independent-particle optics (7 atoms, 675 k-points, 83 bands, k·p interpolation between the k-points): 79 s on 4 vCPUs (Intel Xeon)."]}}